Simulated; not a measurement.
{"formula": "In2(C2O4)3·6H2O", "space_group": "P2_1/c", "property": "band gap", "method": {"name": "HSE06, without phonons or spin–orbit coupling, but for the values that name the coupling", "program": "dft", "known_error": "In our tests on crystals other than halides to which it gave 4 to 6 eV, HSE06 missed 14 measured band gaps by 0.4 eV on average, nearly always too narrow, and 28 edges of absorption by as much, either way."}, "notes": ["Coordinates of k are in the reciprocal axes of the conventional cell."], "values": {"band_gap_eV": 5.49, "gap_type": "indirect", "valence_top_at": "zone-boundary point k = (0, 0.5, 0.5)", "conduction_bottom_at": "zone-boundary point k = (0.5, 0, 0)", "least_direct_gap_eV": 5.52, "least_direct_gap_at": "zone-boundary point k = (0.5, 0, 0)", "band_gap_with_spin_orbit_eV": 5.49}, "structure": {"cell": {"a": 10.247, "b": 6.369, "c": 11.061, "beta": 96.48}, "sites": [["In", "4e", 0.2379, 0.1447, 0.0283], ["H", "4e", 0.0936, 0.7055, 0.547], ["H", "4e", 0.1376, 0.6271, 0.6807], ["H", "4e", 0.2298, 0.5284, 0.919], ["H", "4e", 0.3763, 0.0698, 0.4211], ["H", "4e", 0.4137, 0.5839, 0.1102], ["H", "4e", 0.5094, 0.6593, 0.2238], ["C", "4e", 0.0126, 0.16, 0.6508], ["C", "4e", 0.1309, 0.1682, 0.7507], ["C", "4e", 0.4723, 0.5593, 0.4425], ["O", "4e", 0.0372, 0.2159, 0.546], ["O", "4e", 0.0965, 0.6035, 0.8222], ["O", "4e", 0.1094, 0.1064, 0.854], ["O", "4e", 0.1698, 0.6478, 0.6002], ["O", "4e", 0.2363, 0.2392, 0.72], ["O", "4e", 0.2998, 0.048, 0.4701], ["O", "4e", 0.351, 0.5604, 0.4149], ["O", "4e", 0.4454, 0.1495, 0.1163], ["O", "4e", 0.497, 0.652, 0.1349]], "relaxed_in": "r²SCAN+rVV10", "starting_structure": "a calculated one from the Materials Project"}, "ground_state": {"method": "r²SCAN+rVV10", "program": "dft", "energy_above_hull_meV_per_atom": 24, "band_gap_eV": 4.14, "magnetic_order": "none"}, "notes_on_the_results": {"notes": ["Spin–orbit coupling doesn't change the gap in r²SCAN on this structure, and so is taken not to change HSE06's."]}, "run_times": {"this_property": ["HSE06 single point with band energies (76 atoms, 12 k-points, bands at 6 k-points): 34 s on 32 vCPUs (AMD EPYC).", "r²SCAN single point, 2 runs (76 atoms): 10 s (12 k-points) and 17 s (54 k-points) on 16 vCPUs (AMD EPYC).", "r²SCAN single point with band energies, 2 runs (76 atoms, 12 k-points): 19 s (bands at 21 k-points) and 26 s (bands at 46 k-points) on 16 vCPUs (AMD EPYC).", "r²SCAN+SOC single point with band energies (76 atoms, 12 k-points, with a search for the band edges over many further k-points): 46 s on 16 vCPUs (AMD EPYC).", "Together these used 50 vCPU-minutes.", "Of these, the runs added for a study of the band edges with spin–orbit coupling (methods run: r²SCAN, r²SCAN+SOC) used 31 vCPU-minutes.", "A calculation may also rest on runs that weren't added for it."]}}